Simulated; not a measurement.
{"formula": "MnGeOS", "space_group": "P4/nmm", "property": "band gap", "method": {"name": "HSE06, without phonons or spin–orbit coupling", "program": "dft", "known_error": "In our tests HSE06 left no gap in two magnets that are measured to have one of about 1 eV or more."}, "notes": ["The calculation keeps the crystal's symmetry, so it could miss a gap that needs orbitals or charges to order, or atoms to pair.", "The remaining notes are on the crystal's structure and ground state.", "Without a U, r²SCAN can turn an insulating sulfide or selenide with moments into a metal, as r²SCAN did GaV₄S₈ in our tests, though most such metals had no gap in HSE06 either.", "r²SCAN can give a metal moments that are too large, or that the real one lacks, and can choose the wrong order."], "structure": {"origin_choice": 2, "cell": {"a": 3.991, "c": 8.235}, "sites": [["Mn", "2c", 0.25, 0.25, 0.0426], ["Ge", "2c", 0.25, 0.25, 0.6485], ["O", "2a", 0.75, 0.25, 0], ["S", "2c", 0.25, 0.25, 0.3604]], "relaxed_in": "r²SCAN", "starting_structure": "a calculated one from the Open Quantum Materials Database"}, "values": {"band_gap_eV": 0.0}, "ground_state": {"method": "r²SCAN", "program": "dft", "energy_above_hull_meV_per_atom": 304, "band_gap_eV": 0.0, "magnetic_order": "antiferromagnetic"}, "notes_on_the_results": {"notes": ["The remaining notes are on the crystal's structure and ground state.", "Another structure of this formula, one from OQMD in space group Pca2_1, lies 146 meV per atom below the crystal."]}, "run_times": {"this_property": ["HSE06 single point with band energies (16 atoms, 98 k-points, bands at 8 k-points, spin-polarised): 11 min on 16 vCPUs (AMD EPYC).", "HSE06 single point with band energies (16 atoms, 98 k-points, bands at 8 k-points, spin-polarised): 6.9 min on 32 vCPUs (AMD EPYC).", "PBEsol+U single point, 2 runs (16 atoms, 16 k-points, spin-polarised): 9 to 11 s each on 4 vCPUs (AMD EPYC).", "PBEsol+U search for the lowest filling of the orbitals (16 atoms, 16 k-points, spin-polarised, light settings): 7 s on 4 vCPUs (AMD EPYC).", "Together these used 6.7 vCPU-hours."]}}